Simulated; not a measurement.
{"series": "Selective deposition: H₂ [hydrogen] on each surface", "what_changes": "the surface", "about": "These values are gathered from the members' own records, and the series may have further members that aren't given here. A pair of members is compared in the methods that have both. The methods disagree on it if two put it in opposite orders, each by more than any stated margin, and it's otherwise too close to tell if one is within that margin. Signs are counted likewise. A percentage is null where the mean size is within the margin. Agreement between methods doesn't show that they're right.", "quantities": [{"quantity": "the whole molecule's adsorption energy, in eV", "methods_and_checks": ["Plane-wave PAW DFT on slabs in the DFT code. Learned potentials proposed the structures, r²SCAN+rVV10 converged them, and any other method is a single point on those. Energies have no zero-point terms. The fastest of the searched reactions is taken for each member, by transition-state theory at 250 °C and 10 Pa, so its sort can change along the series. No rate can exceed the gas's collisions with a site. A star marks what is bound to the surface, and an amorphous face is one small patch, whose sites may not be typical. A product can fall back until its by-product leaves, or until a further step uses it up, which is assumed to take a second. An H atom that splits off an arriving molecule on a metal is assumed not to return. This method's transition states missed our check against measurements: r²SCAN+rVV10 put 18 of 19, mostly of small molecules on silicon and metals, lower against the gas than experiments do, and was off by 0.38 eV on average (76% of their mean size, or 3.7 decades in a rate at 250 °C), and rev-vdW-DF2 by 0.30 eV (59%). A second check judged r²SCAN+rVV10's mean errors by pass marks that we fixed beforehand. Its measurements are mostly of small molecules, and its desorptions mostly of weakly bound ones, near 200 K. The 55 free-energy barriers to desorption from metals were 22% off, mostly too high, which passes, but is no better than guessing one value for all (rev-vdW-DF2 was 30% off, mostly too low, and misses). Without Au and Ag r²SCAN+rVV10's error is 32%, which would miss. The 31 on bare oxides and graphite were 18% off, which passes (rev-vdW-DF2 was 29% off, and misses). The 20 prefactors of desorption were 1.5 decades off, mostly too high, which only just passes, but is no better than guessing one value for all. The 16 free-energy barriers to a first reaction on metals were 26% off, mostly too low, which misses (rev-vdW-DF2 was 26% off, mostly too low, and misses). The 14 free-energy barriers to a layer's decomposition on metals were 51% off, mostly too high, which misses, and is no better than guessing one value for all (rev-vdW-DF2 was 50% off, and misses). The worst was four times too high, in a perfect layer that left its fragments no free site, and 3 more layers gave no value. The 10 chances that a precursor reacts at a collision were 4.2 decades off, too high in 8, which misses, and is no better than guessing one value for all (rev-vdW-DF2 was 4.0 decades off, too high in 8, and misses). About half of those references are our estimates from the dose that saturates a face, whereas the calculation is for its best site. The 12 chances that H₂ or CH₄ reacts at a collision with a metal were 1.6 decades off, too high in 12, which passes (rev-vdW-DF2 was 1.0 decades off, too high in 10, and passes). The 43 full layers' densities were 27% off, which misses. On metals the outcome was right for 42 of 43 molecules that react on heating, and 18 of 27 that leave whole, which misses. Another 5 of its slowest cases hadn't ended. No rate was checked for a precursor of Mo, Ru or Hf, on a native oxide, or for any precursor on a layer. These are calculated steps on ideal slabs, and no forecast of whether or where a film grows, even where the methods agree. A rule that we built on such steps called 22 of 50 published cases of selective deposition rightly (44%), where always saying “no selectivity” gets 25."], "members": [{"member": "Co(0001), with a full layer of H in fcc hollows", "r²SCAN+rVV10": -0.04, "rev-vdW-DF2": -0.05, "optB88-vdW": -0.06}, {"member": "Cu(100), with half a layer of Cl in fourfold hollows (c(2×2))", "r²SCAN+rVV10": -0.04, "rev-vdW-DF2": -0.05, "optB88-vdW": -0.07}, {"member": "Cu₂O(100) with 5.6 bridging OH per nm² (a model of copper's native oxide)", "r²SCAN+rVV10": -0.09, "rev-vdW-DF2": -0.07, "optB88-vdW": -0.09, "HSE06-D3(BJ)": -0.1}, {"member": "Mo(110), with half a layer of O in threefold hollows (2×1)", "r²SCAN+rVV10": -0.11, "rev-vdW-DF2": -0.03, "optB88-vdW": 0.02}, {"member": "Ru(0001), with a full layer of H in fcc hollows", "r²SCAN+rVV10": -0.04, "rev-vdW-DF2": -0.04, "optB88-vdW": -0.06}, {"member": "Ru(0001), with a quarter layer of O in hcp hollows (2×2)", "r²SCAN+rVV10": -0.7, "rev-vdW-DF2": -0.54, "optB88-vdW": -0.46}, {"member": "Si(100)-(2×1), with one H on each dimer atom", "note": "Our H-terminated Si(100) is taken to keep all its H, but a dimer's loss of H₂ costs only 2.2 eV on average in r²SCAN+rVV10. So a hot face has some bare dimers, whose reactions are left out, and can outweigh those that are given.", "r²SCAN+rVV10": -0.04, "rev-vdW-DF2": -0.05, "optB88-vdW": -0.07, "HSE06-D3(BJ)": -0.08, "ωB97M-V": -0.08}, {"member": "TiN(111), with a full layer of F in the places of the next N", "r²SCAN+rVV10": -0.04, "rev-vdW-DF2": -0.05, "optB88-vdW": -0.07}, {"member": "TiN(111), with a full layer of NH in the places of the next N", "r²SCAN+rVV10": -0.06, "rev-vdW-DF2": -0.06, "optB88-vdW": -0.07}, {"member": "TiN(111), with a full layer of O in the places of the next N, and H on one O in three", "note": "Our oxidised TiN ends in a closed, ordered layer, in which each O is bonded to three Ti, with no terminal OH or open Ti. In r²SCAN+rVV10 at 250 °C, eight inhibitors reacted 3 to 26 decades more slowly on it than on our amorphous TiO₂, so a real, disordered oxide on TiN may be far more reactive.", "r²SCAN+rVV10": -0.08, "rev-vdW-DF2": -0.08, "optB88-vdW": -0.1}, {"member": "W(110), with half a layer of O in threefold hollows (2×1)", "r²SCAN+rVV10": -0.06, "rev-vdW-DF2": -0.06, "optB88-vdW": -0.07}, {"member": "a disordered RuO₂ layer on Ru(0001), with 3.8 OH per nm² (a model of ruthenium's native oxide)", "r²SCAN+rVV10": -0.27, "rev-vdW-DF2": -0.15, "optB88-vdW": -0.15}, {"member": "amorphous MoO₃ with 4.1 OH per nm² (a model of molybdenum's native oxide)", "note": "D3's coefficients for Mo switch near these structures, by a step of about 0.18 eV for each such atom, so HSE06-D3(BJ)'s values are less sure.", "r²SCAN+rVV10": -0.12, "rev-vdW-DF2": -0.12, "optB88-vdW": -0.14, "HSE06-D3(BJ)": -0.16, "ωB97M-V": -0.12}, {"member": "bare C54-TiSi₂(001)", "r²SCAN+rVV10": -0.43, "rev-vdW-DF2": -0.39, "optB88-vdW": -0.37}, {"member": "bare Co(0001)", "r²SCAN+rVV10": -0.34, "rev-vdW-DF2": -0.27, "optB88-vdW": -0.21}, {"member": "bare CoSi₂(111), ending in a Si–Co–Si trilayer", "r²SCAN+rVV10": -0.04, "rev-vdW-DF2": -0.06, "optB88-vdW": -0.08}, {"member": "bare Cu(100)", "r²SCAN+rVV10": -0.08, "rev-vdW-DF2": 0.05, "optB88-vdW": 0.08}, {"member": "bare Cu(110)", "r²SCAN+rVV10": -0.17, "rev-vdW-DF2": -0.02, "optB88-vdW": 0.02}, {"member": "bare Cu(111)", "r²SCAN+rVV10": -0.04, "rev-vdW-DF2": -0.04, "optB88-vdW": -0.06}, {"member": "bare Ir(111)", "r²SCAN+rVV10": -0.05, "rev-vdW-DF2": -0.04, "optB88-vdW": -0.05}, {"member": "bare Mo(110)", "r²SCAN+rVV10": -0.5, "rev-vdW-DF2": -0.4, "optB88-vdW": -0.35}, {"member": "bare NiAl(110)", "r²SCAN+rVV10": -0.08, "rev-vdW-DF2": 0.09, "optB88-vdW": 0.17}, {"member": "bare NiSi(010), in the setting Pnma, whose b is the shortest axis", "r²SCAN+rVV10": -0.33, "rev-vdW-DF2": -0.17, "optB88-vdW": -0.1}, {"member": "bare Pt(111)", "r²SCAN+rVV10": -0.08, "rev-vdW-DF2": -0.05, "optB88-vdW": -0.07}, {"member": "bare Rh(111)", "note": "The bound molecule has a bond far longer than in the gas (H–H, by 31%), so it's only loosely called whole.", "r²SCAN+rVV10": -0.64, "rev-vdW-DF2": -0.45, "optB88-vdW": -0.37}, {"member": "bare Ru(0001)", "note": "The bound molecule has a bond far longer than in the gas (H–H, by 28%), so it's only loosely called whole.", "r²SCAN+rVV10": -0.68, "rev-vdW-DF2": -0.51, "optB88-vdW": -0.43}, {"member": "bare Ru(10-10)", "note": "The bound molecule has a bond far longer than in the gas (H–H, by 25%), so it's only loosely called whole.", "r²SCAN+rVV10": -0.73, "rev-vdW-DF2": -0.59, "optB88-vdW": -0.52}, {"member": "bare RuO₂(110)", "r²SCAN+rVV10": -0.49, "rev-vdW-DF2": -0.5, "optB88-vdW": -0.48}, {"member": "bare TiN(100)", "r²SCAN+rVV10": -0.18, "rev-vdW-DF2": -0.12, "optB88-vdW": -0.13}, {"member": "bare W(110)", "note": "The bound molecule has a bond far longer than in the gas (H–H, by 21%), so it's only loosely called whole.", "r²SCAN+rVV10": -0.57, "rev-vdW-DF2": -0.42, "optB88-vdW": -0.35}, {"member": "bare WC(0001), ending in W", "r²SCAN+rVV10": -0.54, "rev-vdW-DF2": -0.45, "optB88-vdW": -0.41}, {"member": "bare cubic TaN(100), distorted", "note": "Our TaN(100) has only three planes, which may be too few. ", "r²SCAN+rVV10": -0.19, "rev-vdW-DF2": -0.08, "optB88-vdW": -0.08}, {"member": "bare tetragonal W₂N(001), of the β-Mo₂N type", "note": "The bound molecule has a bond far longer than in the gas (H–H, by 24%), so it's only loosely called whole.", "r²SCAN+rVV10": -0.83, "rev-vdW-DF2": -0.66, "optB88-vdW": -0.62}, {"member": "bare β-Mo₂N(001)", "r²SCAN+rVV10": -0.64, "rev-vdW-DF2": -0.51, "optB88-vdW": -0.49}, {"member": "wurtzite CoO(0001) with 5.7 bridging OH per nm² (a model of cobalt's native oxide)", "note": "On the cobalt oxide, rev-vdW-DF2 and optB88-vdW nearly close the slab's gap (to 0.1 and 0.2 eV, against 0.9 in r²SCAN+rVV10 and 2.6 in HSE06-D3(BJ)), so their values there deserve less trust. For two layers' loss by heat they put the products 0.4 to 1.1 eV (18 to 36%) below r²SCAN+rVV10's, where HSE06-D3(BJ) put them 0.3 eV above.", "r²SCAN+rVV10": -0.11, "rev-vdW-DF2": -0.05, "optB88-vdW": -0.08, "HSE06-D3(BJ)": -0.12}, {"member": "θ-TaN(0001), with a full layer of NH in the places of the next N", "r²SCAN+rVV10": -0.06, "rev-vdW-DF2": -0.05, "optB88-vdW": -0.07}]}, {"quantity": "the energy of the fastest reaction's top, from the reactants, in eV", "methods_and_checks": ["Plane-wave PAW DFT on slabs in the DFT code. Learned potentials proposed the structures, r²SCAN+rVV10 converged them, and any other method is a single point on those. Energies have no zero-point terms. The fastest of the searched reactions is taken for each member, by transition-state theory at 250 °C and 10 Pa, so its sort can change along the series. No rate can exceed the gas's collisions with a site. A star marks what is bound to the surface, and an amorphous face is one small patch, whose sites may not be typical. A product can fall back until its by-product leaves, or until a further step uses it up, which is assumed to take a second. An H atom that splits off an arriving molecule on a metal is assumed not to return. This method's transition states missed our check against measurements: r²SCAN+rVV10 put 18 of 19, mostly of small molecules on silicon and metals, lower against the gas than experiments do, and was off by 0.38 eV on average (76% of their mean size, or 3.7 decades in a rate at 250 °C), and rev-vdW-DF2 by 0.30 eV (59%). A second check judged r²SCAN+rVV10's mean errors by pass marks that we fixed beforehand. Its measurements are mostly of small molecules, and its desorptions mostly of weakly bound ones, near 200 K. The 55 free-energy barriers to desorption from metals were 22% off, mostly too high, which passes, but is no better than guessing one value for all (rev-vdW-DF2 was 30% off, mostly too low, and misses). Without Au and Ag r²SCAN+rVV10's error is 32%, which would miss. The 31 on bare oxides and graphite were 18% off, which passes (rev-vdW-DF2 was 29% off, and misses). The 20 prefactors of desorption were 1.5 decades off, mostly too high, which only just passes, but is no better than guessing one value for all. The 16 free-energy barriers to a first reaction on metals were 26% off, mostly too low, which misses (rev-vdW-DF2 was 26% off, mostly too low, and misses). The 14 free-energy barriers to a layer's decomposition on metals were 51% off, mostly too high, which misses, and is no better than guessing one value for all (rev-vdW-DF2 was 50% off, and misses). The worst was four times too high, in a perfect layer that left its fragments no free site, and 3 more layers gave no value. The 10 chances that a precursor reacts at a collision were 4.2 decades off, too high in 8, which misses, and is no better than guessing one value for all (rev-vdW-DF2 was 4.0 decades off, too high in 8, and misses). About half of those references are our estimates from the dose that saturates a face, whereas the calculation is for its best site. The 12 chances that H₂ or CH₄ reacts at a collision with a metal were 1.6 decades off, too high in 12, which passes (rev-vdW-DF2 was 1.0 decades off, too high in 10, and passes). The 43 full layers' densities were 27% off, which misses. On metals the outcome was right for 42 of 43 molecules that react on heating, and 18 of 27 that leave whole, which misses. Another 5 of its slowest cases hadn't ended. No rate was checked for a precursor of Mo, Ru or Hf, on a native oxide, or for any precursor on a layer. These are calculated steps on ideal slabs, and no forecast of whether or where a film grows, even where the methods agree. A rule that we built on such steps called 22 of 50 published cases of selective deposition rightly (44%), where always saying “no selectivity” gets 25."], "members": [{"member": "Co(0001), with a full layer of H in fcc hollows", "note": "H₂ → H* + H*.", "r²SCAN+rVV10": 1.17, "rev-vdW-DF2": 1.34, "optB88-vdW": 1.44}, {"member": "Cu(100), with half a layer of Cl in fourfold hollows (c(2×2))", "note": "Cl* + H₂ → H* + HCl.", "r²SCAN+rVV10": 1.32, "rev-vdW-DF2": 1.31, "optB88-vdW": 1.36}, {"member": "Cu₂O(100) with 5.6 bridging OH per nm² (a model of copper's native oxide)", "note": "OH* + H₂ → H* + H₂O.", "r²SCAN+rVV10": 0.94, "rev-vdW-DF2": 0.99, "optB88-vdW": 1.03, "HSE06-D3(BJ)": 0.97}, {"member": "Mo(110), with half a layer of O in threefold hollows (2×1)", "note": "H₂ → H* + H*, on the face's metal atoms.", "r²SCAN+rVV10": -0.1, "rev-vdW-DF2": 0.01, "optB88-vdW": 0.09}, {"member": "Ru(0001), with a full layer of H in fcc hollows", "note": "H₂ → H* + H*.", "r²SCAN+rVV10": 0.69, "rev-vdW-DF2": 0.8, "optB88-vdW": 0.95}, {"member": "Ru(0001), with a quarter layer of O in hcp hollows (2×2)", "note": "H₂ → H* + H*, on the face's metal atoms.", "rev-vdW-DF2": -0.44, "optB88-vdW": -0.32}, {"member": "Si(100)-(2×1), with one H on each dimer atom", "note": "H₂ → H* + H*, opening one of the face's Si–Si bonds. Our H-terminated Si(100) is taken to keep all its H, but a dimer's loss of H₂ costs only 2.2 eV on average in r²SCAN+rVV10. So a hot face has some bare dimers, whose reactions are left out, and can outweigh those that are given.", "r²SCAN+rVV10": 2.5, "rev-vdW-DF2": 2.42, "optB88-vdW": 2.44, "HSE06-D3(BJ)": 2.42, "ωB97M-V": 2.64}, {"member": "TiN(111), with a full layer of F in the places of the next N", "note": "F* + H₂ → H* + HF.", "r²SCAN+rVV10": 1.75, "rev-vdW-DF2": 1.83, "optB88-vdW": 1.88}, {"member": "TiN(111), with a full layer of O in the places of the next N, and H on one O in three", "note": "OH* + H₂ → H* + H₂O. Our oxidised TiN ends in a closed, ordered layer, in which each O is bonded to three Ti, with no terminal OH or open Ti. In r²SCAN+rVV10 at 250 °C, eight inhibitors reacted 3 to 26 decades more slowly on it than on our amorphous TiO₂, so a real, disordered oxide on TiN may be far more reactive.", "rev-vdW-DF2": 2.54, "optB88-vdW": 2.6}, {"member": "W(110), with half a layer of O in threefold hollows (2×1)", "note": "H₂ → H* + H*. Its saddle is very loose, or another motion's.", "r²SCAN+rVV10": 0.01, "rev-vdW-DF2": 0.06, "optB88-vdW": 0.05}, {"member": "a disordered RuO₂ layer on Ru(0001), with 3.8 OH per nm² (a model of ruthenium's native oxide)", "note": "OH* + H₂ → H* + H₂O. Another reaction is quicker, but mostly turns back (H₂ → H* + H*).", "r²SCAN+rVV10": 0.27, "rev-vdW-DF2": 0.4, "optB88-vdW": 0.46}, {"member": "amorphous MoO₃ with 4.1 OH per nm² (a model of molybdenum's native oxide)", "note": "OH* + H₂ → H* + H₂O. Its top is the highest structure on the lowest way through all that DFT's search calculated, and may be no true saddle. In r²SCAN+rVV10 its products lie 0.95 eV above that top, which can matter more to its rate. D3's coefficients for Mo switch near these structures, by a step of about 0.18 eV for each such atom, so HSE06-D3(BJ)'s values are less sure.", "r²SCAN+rVV10": 1.03, "rev-vdW-DF2": 1.02, "optB88-vdW": 1.03, "HSE06-D3(BJ)": 0.94, "ωB97M-V": 1.29}, {"member": "bare C54-TiSi₂(001)", "note": "H₂ → H* + H*.", "r²SCAN+rVV10": -0.05, "rev-vdW-DF2": 0.02, "optB88-vdW": 0.07}, {"member": "bare Co(0001)", "note": "H₂ → H* + H*.", "r²SCAN+rVV10": -0.27, "rev-vdW-DF2": -0.21, "optB88-vdW": -0.11}, {"member": "bare CoSi₂(111), ending in a Si–Co–Si trilayer", "note": "H₂ → H* + H*.", "r²SCAN+rVV10": 0.3, "rev-vdW-DF2": 0.41, "optB88-vdW": 0.44}, {"member": "bare Cu(100)", "note": "H₂ → H* + H*.", "r²SCAN+rVV10": 0.23, "rev-vdW-DF2": 0.44, "optB88-vdW": 0.54}, {"member": "bare Cu(110)", "note": "H₂ → H* + H*.", "r²SCAN+rVV10": 0.28, "rev-vdW-DF2": 0.49, "optB88-vdW": 0.59}, {"member": "bare Cu(111)", "note": "H₂ → H* + H*.", "r²SCAN+rVV10": 0.33, "rev-vdW-DF2": 0.53, "optB88-vdW": 0.62}, {"member": "bare Ir(111)", "note": "H₂ → H* + H*. A path with no barrier was found."}, {"member": "bare Mo(110)", "note": "H₂ → H* + H*.", "r²SCAN+rVV10": -0.45, "rev-vdW-DF2": -0.34, "optB88-vdW": -0.27}, {"member": "bare NiAl(110)", "note": "H₂ → H* + H*.", "r²SCAN+rVV10": -0.01, "rev-vdW-DF2": 0.2, "optB88-vdW": 0.31}, {"member": "bare NiSi(010), in the setting Pnma, whose b is the shortest axis", "note": "H₂ → H* + H*.", "r²SCAN+rVV10": 0.12, "rev-vdW-DF2": 0.24, "optB88-vdW": 0.34}, {"member": "bare Pt(111)", "note": "H₂ → H* + H*. A path with no barrier was found."}, {"member": "bare Rh(111)", "note": "H₂ → H* + H*. A path with no barrier was found. The bound molecule has a bond far longer than in the gas (H–H, by 31%), so it's only loosely called whole."}, {"member": "bare Ru(0001)", "note": "H₂ → H* + H*. The bound molecule has a bond far longer than in the gas (H–H, by 28%), so it's only loosely called whole.", "r²SCAN+rVV10": -0.66, "rev-vdW-DF2": -0.48, "optB88-vdW": -0.38}, {"member": "bare Ru(10-10)", "note": "H₂ → H* + H*. A path with no barrier was found. The bound molecule has a bond far longer than in the gas (H–H, by 25%), so it's only loosely called whole."}, {"member": "bare RuO₂(110)", "note": "H₂ → H* + H*.", "r²SCAN+rVV10": -0.12, "rev-vdW-DF2": -0.16, "optB88-vdW": -0.11}, {"member": "bare TiN(100)", "note": "H₂ → H* + H*, on the face's metal atoms. Another reaction is quicker, but mostly turns back (H₂ → H* + H*, with one H going to the face's N).", "r²SCAN+rVV10": 1.01, "rev-vdW-DF2": 1.16, "optB88-vdW": 1.13}, {"member": "bare W(110)", "note": "H₂ → H* + H*. The bound molecule has a bond far longer than in the gas (H–H, by 21%), so it's only loosely called whole.", "r²SCAN+rVV10": -0.55, "rev-vdW-DF2": -0.38, "optB88-vdW": -0.3}, {"member": "bare WC(0001), ending in W", "note": "H₂ → H* + H*.", "r²SCAN+rVV10": -0.35, "rev-vdW-DF2": -0.26, "optB88-vdW": -0.2}, {"member": "bare cubic TaN(100), distorted", "note": "H₂ → H* + H*, on the face's metal atoms. Our TaN(100) has only three planes, which may be too few. ", "r²SCAN+rVV10": 0.13, "rev-vdW-DF2": 0.3, "optB88-vdW": 0.32}, {"member": "bare tetragonal W₂N(001), of the β-Mo₂N type", "note": "H₂ → H* + H*, on the face's metal atoms. The bound molecule has a bond far longer than in the gas (H–H, by 24%), so it's only loosely called whole.", "r²SCAN+rVV10": -0.8, "rev-vdW-DF2": -0.59, "optB88-vdW": -0.55}, {"member": "bare β-Mo₂N(001)", "note": "H₂ → H* + H*, on the face's metal atoms.", "r²SCAN+rVV10": -0.47, "rev-vdW-DF2": -0.3, "optB88-vdW": -0.27}, {"member": "wurtzite CoO(0001) with 5.7 bridging OH per nm² (a model of cobalt's native oxide)", "note": "OH* + H₂ → H* + H₂O. Its top has no imaginary vibration among the atoms that were moved, so it's very flat, or needs more of the face to move. In r²SCAN+rVV10 its products lie 0.69 eV above that top, which can matter more to its rate. On the cobalt oxide, rev-vdW-DF2 and optB88-vdW nearly close the slab's gap (to 0.1 and 0.2 eV, against 0.9 in r²SCAN+rVV10 and 2.6 in HSE06-D3(BJ)), so their values there deserve less trust. For two layers' loss by heat they put the products 0.4 to 1.1 eV (18 to 36%) below r²SCAN+rVV10's, where HSE06-D3(BJ) put them 0.3 eV above.", "r²SCAN+rVV10": 0.3, "rev-vdW-DF2": 0.28, "optB88-vdW": 0.28, "HSE06-D3(BJ)": 0.32}]}, {"quantity": "the fastest reaction's barrier from the bound molecule, in eV"}, {"quantity": "the fastest reaction's effective free-energy barrier G at 250 °C and 10 Pa, in eV, such that its rate for a site is (kT/h) exp(−G/kT)"}]}